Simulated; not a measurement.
{"formula": "Cs2HfMo3O12", "space_group": "C2/c", "property": "electric field gradients and quadrupole couplings", "method": {"name": "r²SCAN", "program": "dft", "known_error": "In our tests on 74 crystals, 83 quadrupole couplings of various elements lay typically 10% from the measured ones, and within 25% four times in five, though small ones can be far off."}, "notes": ["The gradients are for atoms at rest. Vzz is the tensor's principal value of largest size. A coupling is the size of eQVzz/h, for the isotope's tabulated quadrupole moment Q (Stone, IAEA, INDC(NDS)-0833, 2021). A site's number counts its element's sites in the structure's order.", "Spin–orbit coupling is left out, which can move the gradients at and beside Hf. In our tests it moved some heavy elements' by next to nothing, and Bi's in Bi₂Se₃ by over half.", "The remaining notes are on the crystal's structure and ground state.", "In a wide-gap oxide of Ti, V, Nb, Ta, Mo or W, the gap in r²SCAN is typically 0 to 15% below the measured edge of absorption, by our tests."], "caution": "Some of these results are doubtful; see the notes after them.", "values": {"sites": {"Cs": {"Vzz_1e21_V_per_m2": 3.84, "asymmetry": 0.64, "isotope": "133Cs", "quadrupole_coupling_size_MHz": 0.319, "highest_NQR_line_MHz": 0.065}, "Hf": {"Vzz_1e21_V_per_m2": 7.92, "asymmetry": 0.93, "isotope": "177Hf", "quadrupole_coupling_size_MHz": 646, "highest_NQR_line_MHz": 125}, "Mo1": {"Vzz_1e21_V_per_m2": -1.27, "asymmetry": 0.91, "isotope": "95Mo", "quadrupole_coupling_size_MHz": 0.676, "highest_NQR_line_MHz": 0.181}, "Mo2": {"Vzz_1e21_V_per_m2": 5.25, "asymmetry": 0.76, "isotope": "95Mo", "quadrupole_coupling_size_MHz": 2.79, "highest_NQR_line_MHz": 0.768}, "O1": {"Vzz_1e21_V_per_m2": 3.48, "asymmetry": 0.71, "Vzz_axis": "towards a neighbouring Mo", "isotope": "17O", "quadrupole_coupling_size_MHz": 2.15, "highest_NQR_line_MHz": 0.598}, "O2": {"Vzz_1e21_V_per_m2": -2.2, "asymmetry": 0.14, "Vzz_axis": "at 81° to its shortest bond (to Mo)", "isotope": "17O", "quadrupole_coupling_size_MHz": 1.36, "highest_NQR_line_MHz": 0.407}, "O3": {"Vzz_1e21_V_per_m2": 3.38, "asymmetry": 0.57, "Vzz_axis": "towards a neighbouring Mo", "isotope": "17O", "quadrupole_coupling_size_MHz": 2.09, "highest_NQR_line_MHz": 0.594}, "O4": {"Vzz_1e21_V_per_m2": 3.55, "asymmetry": 0.55, "Vzz_axis": "towards a neighbouring Mo", "isotope": "17O", "quadrupole_coupling_size_MHz": 2.2, "highest_NQR_line_MHz": 0.627}, "O5": {"Vzz_1e21_V_per_m2": -1.88, "asymmetry": 0.53, "Vzz_axis": "at 76° to its shortest bond (to Mo)", "isotope": "17O", "quadrupole_coupling_size_MHz": 1.17, "highest_NQR_line_MHz": 0.333}, "O6": {"Vzz_1e21_V_per_m2": -2.34, "asymmetry": 0.05, "Vzz_axis": "at 78° to its shortest bond (to Mo)", "isotope": "17O", "quadrupole_coupling_size_MHz": 1.45, "highest_NQR_line_MHz": 0.434}}}, "structure": {"cell": {"a": 19.428, "b": 6.987, "c": 10.799, "beta": 105.46}, "sites": [["Cs", "8f", 0.1665, 0.4666, 0.065], ["Hf", "4a", 0, 0, 0], ["Mo", "4e", 0, 0.613, 0.25], ["Mo", "8f", 0.1306, 0.096, 0.3201], ["O", "8f", 0.0104, 0.2407, 0.8928], ["O", "8f", 0.0741, 0.4689, 0.2693], ["O", "8f", 0.0766, 0.1392, 0.4319], ["O", "8f", 0.0806, 0.0986, 0.1515], ["O", "8f", 0.1657, 0.1306, 0.8532], ["O", "8f", 0.2032, 0.2474, 0.3469]], "relaxed_in": "r²SCAN", "starting_structure": "a calculated one from the Open Quantum Materials Database"}, "ground_state": {"method": "r²SCAN", "program": "dft", "energy_above_hull_meV_per_atom": 0, "magnetic_order": "none"}, "notes_on_the_results": {"notes": ["By Löwdin's projections, O1's p orbital along the axis of Vzz holds 1.56 electrons, and the two across it 1.68 each on average; O3's p orbital along the axis of Vzz holds 1.56 electrons, and the two across it 1.67 each on average; O4's p orbital along the axis of Vzz holds 1.56 electrons, and the two across it 1.68 each on average. These counts move charge from anions to cations, so they compare only between sites with like neighbours, and to about 0.03 electron. In our tests an imbalance of under 0.2 electron followed the gradient poorly.", "Where the asymmetry is near 1, Vzz's sign and axis say little."]}, "run_times": {"this_property": ["r²SCAN single point with electric field gradients (36 atoms, 72 k-points): 23 s on 16 vCPUs (AMD EPYC).", "r²SCAN single point (36 atoms, 72 k-points): 35 s on 16 vCPUs (AMD EPYC).", "Together these used 15 vCPU-minutes."]}}